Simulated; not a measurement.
{"formula": "NaBrO3", "space_group": "P2_13", "property": "Seebeck coefficient against doping and temperature", "of": {"carriers": "electrons"}, "method": {"name": "Boltzmann equation at a constant relaxation time, on r²SCAN's bands with spin–orbit coupling", "program": "The DFT code and BoltzTraP2 26.3.1", "known_error": "In our only tests with gaps over 1 eV in r²SCAN, on three oxides and TiCoSb, whose gaps reach 2.2 eV, it fell short of all 14 measured coefficients, typically by a third."}, "notes": ["BoltzTraP2 interpolated the bands from 58 k-points that symmetry leaves distinct, and misses further points near the edges by about 3 meV.", "Each mass is that of one parabolic band with as many electrons and the same conductivity or Seebeck coefficient.", "While one sign of carrier conducts, the coefficient depends on how the relaxation time changes with energy, and not on its length. The second set of values has scattering in proportion to the density of states, which in doped crystals missed measurements by more, nearly always falling short, and sometimes had the wrong sign.", "Doping only moves the Fermi level in the static crystal's bands, which is crude at 10²¹ per cm³. Phonon drag and polarons are left out, and whether the crystal can be so doped or so heated isn't calculated.", "The remaining notes are on the crystal's structure and ground state.", "The gap in r²SCAN is typically 20 to 30% too narrow, by our tests."], "caution": "Some of these results are doubtful; see the notes after them.", "structure": {"cell": {"a": 6.671}, "sites": [["Na", "4a", 0.0774, 0.0774, 0.0774], ["Br", "4a", 0.4039, 0.4039, 0.4039], ["O", "12b", 0.0058, 0.2147, 0.4017]], "relaxed_in": "r²SCAN", "starting_structure": "a measured one from the Crystallography Open Database"}, "values": {"net_doping_per_cm3": [1e+18, 1e+19, 1e+20, 1e+21], "seebeck_coefficient_microvolt_per_K": {"300 K": [-761, -562, -364, -168], "600 K": [-812, -614, -416, -217], "900 K": [-847, -649, -450, -252]}, "seebeck_coefficient_with_scattering_by_density_of_states_microvolt_per_K": {"300 K": [-729, -531, -333, -142], "600 K": [-798, -599, -401, -205], "900 K": [-847, -649, -451, -255]}, "conductivity_over_relaxation_time_1e18_per_ohm_m_s": {"300 K": [0.0057, 0.057, 0.56, 5.1], "600 K": [0.0037, 0.037, 0.36, 3.4], "900 K": [0.0027, 0.027, 0.27, 2.6]}, "fermi_level_above_the_conduction_band_bottom_eV": {"300 K": [-0.18, -0.12, -0.06, 0.01], "600 K": [-0.4, -0.29, -0.17, -0.04], "900 K": [-0.65, -0.47, -0.29, -0.1]}, "conductivity_mass_in_electron_masses": {"300 K": [5.0, 5.0, 5.0, 5.5], "600 K": [7.7, 7.7, 7.7, 8.3], "900 K": [10, 10, 10, 11]}, "seebeck_mass_in_electron_masses": {"300 K": [7.9, 7.9, 7.9, 7.2], "600 K": [5.9, 5.9, 5.9, 5.5], "900 K": [5.1, 5.2, 5.1, 5.0]}, "highest_power_factor_over_relaxation_time_1e10_W_per_m_K2_s": {"300 K": 14, "600 K": 16, "900 K": 16}, "doping_at_that_power_factor_per_cm3": {"300 K": 8e+20, "600 K": 1e+21, "900 K": 1e+21}, "seebeck_coefficient_at_that_power_factor_microvolt_per_K": {"300 K": -187, "600 K": -217, "900 K": -252}, "gap_of_these_bands_eV": 5.13}, "ground_state": {"method": "r²SCAN", "program": "dft", "energy_above_hull_meV_per_atom": 127, "magnetic_order": "none"}, "notes_on_the_results": {"notes": ["The bands have a gap of 5.13 eV, against a gap of 5.19 eV without spin–orbit coupling.", "Within 0.3 eV of their bottom, the conduction bands have minima at a point near k = (0.38, 0, 0) (one valley, in one spin–orbit branch), at X (3 valleys, in one spin–orbit branch, 0.02 eV higher), at X (3 valleys, 0.07 eV higher), at a point near k = (0.32, 0.13, 0) (12 valleys, in one spin–orbit branch, 0.19 eV higher) and further off at other points. Here k is in the reciprocal axes of the conventional cell. Valleys with a barrier of under 15 meV between them count as one. Where the coupling parts the spins, a valley that is named for a point may lie beside it.", "The highest power factor is sought among the dopings of 10¹⁷ to 10²¹ per cm³ that give the coefficient the carriers' own sign, and leave the Fermi level within 0.5 eV of the gap. At 600 and 900 K it is still rising at one of those limits."]}, "run_times": {"this_property": ["r²SCAN+SOC single point with band energies, 2 runs (20 atoms, 32 k-points): 24 s (bands at 15 k-points) and 58 s (bands at 67 k-points) on 16 vCPUs (Intel Xeon).", "BoltzTraP2, band interpolation and Boltzmann transport (20 atoms, 46 bands, 58 irreducible k-points): 11 s on 4 vCPUs (AMD EPYC).", "BoltzTraP2, band interpolation and search for valleys (20 atoms, 46 bands, 58 irreducible k-points): 3 s on 4 vCPUs (AMD EPYC).", "Together these used 23 vCPU-minutes."]}}